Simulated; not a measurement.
{"formula": "Ga2TeSe2", "space_group": "I4_1md", "property": "point defect", "of": {"defect": "interstitial H"}, "method": {"name": "HSE06 supercell at one k-point, with the atoms held where r²SCAN+rVV10 left them after a search in PBEsol, and corrected for its size", "program": "VASP 6.6.1, with our DFT code for the band gap and the permittivities, and pydefect 0.10.1 for the correction", "known_error": "Hydrogen's levels were 0.09 eV from measured ones on average in eight semiconductors."}, "notes": ["Charges from +1 to −1 were calculated, in a supercell of 50 atoms whose images lie 10.7 Å apart. There, at one mean-value k-point, away from Γ, VASP relaxed eleven defect structures with PBEsol, and then, with r²SCAN+rVV10, the best at each charge that the defect held. A relaxation stops, often at its first step in the second functional, once it is predicted to gain under 4 meV more in the first or 8 meV in the second, and that gain is counted. One that runs out of steps may have up to 50 meV left. The size correction (after Kumagai and Oba) uses a static permittivity of 7.8 to 9.5 by axis.", "Only its likeliest places were calculated, so a lower one may have been missed. Only the nearest neighbours are listed, so longer bonds may be left out.", "The remaining notes are on the crystal's structure and ground state.", "The gap in r²SCAN+rVV10 is typically 20 to 30% too narrow, by our tests.", "With spin–orbit coupling a gap in r²SCAN+rVV10 is usually too narrow, so it needn't be nearer the real one than the gap without."], "caution": "Some of these results are doubtful; see the notes after them.", "values": {"host_band_gap_eV": 2.52, "stable_charges": [1, -1], "transition_levels": [{"charges": "+1/-1", "above_valence_band_eV": 1.59, "below_conduction_band_eV": 0.93}]}, "structure": {"cell": {"a": 7.279, "c": 10.672}, "sites": [["Ga", "8b", 0, 0.2252, 0], ["Te", "4a", 0, 0, 0.5994], ["Se", "8b", 0, 0.2497, 0.2256]], "relaxed_in": "r²SCAN+rVV10", "starting_structure": "a calculated one from the Materials Project"}, "ground_state": {"method": "r²SCAN+rVV10", "program": "our DFT code", "energy_above_hull_meV_per_atom": 0, "magnetic_order": "none"}, "notes_on_the_results": {"notes": ["VASP then ran HSE06 on four of the defect's structures and on the perfect cell, with the atoms held. Those are the states that were stable in r²SCAN or might become so, and the hybrid hasn't tested any other charge. The valence-band top is the perfect cell's highest level, moved by r²SCAN's step from its k-point to the true top, and the gap of 2.5 eV is HSE06's by our DFT code. These values leave out spin–orbit coupling, which narrows the ground state's gap by 0.17 eV.", "As the Fermi level rises through the gap, the defect's charge goes from +1 to −1. (+1/−1) lies 1.59 eV above the valence-band top and 0.93 eV below the conduction-band bottom. It takes more than one electron at once (negative U), and there the charge 0 lies 0.41 eV higher.", "Counting from the valence-band top, the study from r²SCAN+rVV10's energies, in the same gap, has (+1/−1) at 1.49 eV.", "At a charge of +1, it has 1 Te at 1.69 Å. At a charge of −1, it has 1 Ga at 1.59 Å, and one Te atom has moved 0.7 Å away from it.", "HSE06 often makes so wide a gap too narrow, by a few tenths of an eV or, in the widest, by over 2 eV, so levels may lie further from one edge or both than is given, and one just inside the true gap may be missed."]}, "run_times": {"this_property": ["Our DFT code, r²SCAN single point, 2 runs (10 atoms): 11 s (75 k-points) and 16 s (5×5×5 k-mesh) on 4 vCPUs (Intel Xeon 6975P-C).", "Our DFT code, r²SCAN single point with band energies, 3 runs (10 atoms, 75 k-points): from 13 s (bands at 4 k-points) to 23 s (bands at 43 k-points) on 4 vCPUs, summing to 56 s.", "Our DFT code, HSE06 single point with band energies (10 atoms, 75 k-points, bands at 1 k-point): 83 s on 16 vCPUs (AMD EPYC).", "Our DFT code, r²SCAN DFPT Γ-point phonons, permittivity and Born charges with their ground state (10 atoms, 75 k-points, further k-points of its own for the field's response): 49 s on 16 vCPUs (AMD EPYC).", "pydefect, finite-size charge corrections, 16 runs: 2 to 4 s each on 4 vCPUs, summing to 44 s.", "Its runs, timed or not, include those on the perfect crystal, and the semilocal search for the defect's structures."]}}